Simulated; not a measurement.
{"formula": "KGeSe3", "space_group": "P-1", "property": "band gap", "method": {"name": "HSE06, without phonons or spin–orbit coupling, but for the values that name the coupling", "program": "dft", "known_error": "In our tests on 150 semiconductors to which it gave 1 to 4 eV, HSE06 missed the measured gap by 0.3 eV on average, and was up to about 1 eV too narrow in ionic ones."}, "notes": ["HSE06's band edges were sought on its k-mesh, at points where the ground state's bands lie at or near their edges, and where its own levels pointed to a narrower gap. So a place that symmetry doesn't fix is usually taken from those bands, and is only rough.", "Coordinates of k are in the reciprocal axes of the conventional cell."], "structure": {"cell": {"a": 6.819, "b": 7.328, "c": 7.141, "alpha": 105.04, "beta": 102.71, "gamma": 115.08}, "sites": [["K", "2i", 0.223, 0.3347, 0.1945], ["Ge", "2i", 0.1501, 0.8862, 0.438], ["Se", "2i", 0.2017, 0.6592, 0.6069], ["Se", "2i", 0.2606, 0.2306, 0.7011], ["Se", "2i", 0.2963, 0.8954, 0.1799]], "relaxed_in": "r²SCAN+rVV10", "starting_structure": "a calculated one from the Alexandria database"}, "values": {"band_gap_eV": 2.15, "gap_type": "indirect", "valence_top_at": "zone-boundary point k = (0.5, 0, −0.5)", "conduction_bottom_at": "near k = (0.06, 0.13, −0.02)", "least_direct_gap_eV": 2.33, "least_direct_gap_at": "near k = (0.05, 0.14, −0.04)", "band_gap_with_spin_orbit_eV": 2.14}, "ground_state": {"method": "r²SCAN+rVV10", "program": "dft", "energy_above_hull_meV_per_atom": 18, "band_gap_eV": 1.6, "magnetic_order": "none"}, "notes_on_the_results": {"notes": ["The gap with spin–orbit coupling is HSE06's, less the 0.01 eV that the coupling takes from the gap in r²SCAN on this structure."]}, "run_times": {"this_property": ["HSE06 single point with band energies (10 atoms, 36 k-points, bands at 12 k-points): 20 s on 16 vCPUs (AMD EPYC).", "r²SCAN single point (10 atoms, 36 k-points): 22 s on 4 vCPUs (Intel Xeon).", "r²SCAN single point (10 atoms, 150 k-points): 16 s on 16 vCPUs (Intel Xeon).", "r²SCAN single point with band energies, 2 runs (10 atoms, 36 k-points): 6 s (bands at 75 k-points) and 16 s (bands at 154 k-points) on 16 vCPUs.", "r²SCAN single point with band energies, 2 runs (10 atoms, 36 k-points): 24 s (bands at 15 k-points) and 35 s (bands at 30 k-points) on 4 vCPUs (Intel Xeon).", "r²SCAN+SOC single point with band energies (10 atoms, 36 k-points, with a search for the band edges over many further k-points): 25 s on 16 vCPUs (Intel Xeon).", "Together these used 28 vCPU-minutes.", "Of these, the runs added for a study of the band edges with spin–orbit coupling (methods run: r²SCAN, r²SCAN+SOC) used 22 vCPU-minutes.", "A calculation may also rest on runs that weren't added for it."]}}